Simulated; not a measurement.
{"step": "SiOC(CH3)(CHC(CH3)(O))* → acac* + Si*", "abbreviations": {"acac": "acetylacetonate, C5H7O2"}, "face": "CsCl-type RuSi(110)", "about": "Part of a network of reactions for the thermal atomic layer deposition of RuSi on itself. The slab was cut from the crystal at rev-vdW-DF2's lattice (a = 2.931 Å), and is 6.3 Å thick, with its lowest 50% of atoms held and Ru and Si outermost. In rev-vdW-DF2 it had the lowest surface energy of 8 endings of 5 low-index faces that aren't polar, each in its smallest cell, at chemical potentials midway between those of the film's equilibria with its two neighbouring solids. In rev-vdW-DF2's tests of this slab with Cl, CO and an adatom, a finer k-mesh than the energies' moved an energy of adsorption by up to 0.03 eV (1.5%), a wider cell (where the site was the same) by 0.02 eV (1.1%), and more held layers by 0.04 eV (2.2%), where the percentages are of those energies' mean size. The film is taken to be this form of the crystal, though it may grow in another, or be amorphous.", "method": "Plane-wave PAW DFT in our DFT code. rev-vdW-DF2 made the structures and vibrations, from starts that learned potentials proposed, and r²SCAN+rVV10, optB88-vdW and RPBE are single points on those structures. optB88-vdW is close kin to rev-vdW-DF2, so their agreement shows little, and RPBE has no dispersion, so it binds large fragments too weakly. A star marks what is adsorbed. Each fragment is alone in its cell on a clean face, where a film that grows is crowded and rough. Energies are electronic, with no zero-point energy unless they say so. The slab is Ru32Si32, with its lowest 32 atoms held, in a cell of 0.97 nm² by 25 Å, with a dipole correction. Its k-mesh is 2×2 shifted for structures and 3×3 for energies, which are extrapolated from a Gaussian smearing of 0.2 eV. Each energy had a search for lower electronic states. rev-vdW-DF2's also tested for a magnet, and the other methods have spin only where it found one. Wavenumbers are with the slab held still, so by the reduced mass the stretch of a bond to one of its atoms is too low, by up to about half where that atom is much the lighter. Reactants and products are each at their lowest found, and apart, from runs that aren't among those timed here. Atoms count as bonded within 1.22 times the sum of their covalent radii plus 0.1 Å, and hollows of different stacking aren't told apart.", "search": "The learned potential PET-MAD began 18 scans and 40 guesses with the bonds half made, and refined the lowest, which it also tried at 24 other places. Another learned potential climbed from 32 copies of the lowest tops. DFT tried 4 of the lowest paths, and a lower one may exist. Moves between sites and conformers are taken to be faster than the step. One calculator jumped between all these structures, which is the likely cause of any warning on its trajectory's energy.", "known_errors": ["Against 15 barriers of small molecules on Ru, Rh, Ir and NiAl, derived from measurements (three are those of functionals that match molecular beams, one of them RPBE), the mean absolute error was 0.41 eV (46% of the mean size) in rev-vdW-DF2, 0.50 (55%) in r²SCAN+rVV10, 0.35 (39%) in optB88-vdW and 0.16 (18%) in RPBE. On average rev-vdW-DF2 put the 7 from the gas 0.56 eV (77%) too low, the 5 splittings on the surface 0.29 eV (31%) too low and the 3 recombinations 0.28 eV (22%) too high. In rev-vdW-DF2, 29 differences between them of over 0.2 eV (0.87 on average) were 58% off, and 86% had the right sign. So rev-vdW-DF2 missed our pass mark (0.2 eV and 25%, with differences under 50% off and 85% right in sign). RPBE met it. Trends between faces are barely tested. No measured case had a halogen, a precursor or a large ligand, or was on Mo or a silicide.", "A random 162 steps were searched again on PET-MAD alone, about three times as hard and from another seed. In rev-vdW-DF2 its top was over 0.1 eV lower (about 14% of a typical barrier) in 24, and that much higher in 11. Only 10 of the lower ones were converged saddles that lead to the products, and those were at most 0.5 eV lower.", "As a test of the program alone, VASP made r²SCAN+rVV10 single points on the same structures for 1099 steps of smaller fragments without spin. Its barriers differed from our DFT code's by a mean 0.004 eV (0.6% of their mean size), and by at most 0.03."], "outcome": "The top is a saddle that was converged on DFT's forces, with a negative curvature along its mode. DFT relaxations from its two sides gave the structures before and after it. Those could stop at 0.05 eV/Å, so either may be a shelf and no true minimum.", "top_above_the_reactants_eV": {"rev-vdW-DF2": 0.77, "r²SCAN+rVV10": 1.1, "optB88-vdW": 0.76, "RPBE": 1.38, "range": "0.62 eV, 62% of their mean size (0.34 eV without RPBE)"}, "reaction_energy_eV": {"rev-vdW-DF2": 0.42, "r²SCAN+rVV10": 0.61, "optB88-vdW": 0.43, "RPBE": 0.87, "range": "0.45 eV, 77% of their mean size (0.19 eV without RPBE)", "signs": "agree"}, "rates": {"about": "By transition-state theory, at kT/h over the highest in free energy of the top and the two sides, with no tunnelling, diffusion or count of equivalent paths. Where two fragments meet, a constant is per site, and is to be multiplied by both coverages. The adsorbate's atoms vibrate harmonically on a rigid slab, with imaginary modes and those under 50 cm⁻¹ raised to that, which understates the entropy of what is loosely bound.", "°C": [200, 300, 400], "forward": {"rev-vdW-DF2_zero_point_change_to_the_top_eV": -0.06, "rev-vdW-DF2_prefactor_over_the_top_at_300_°C_per_s": "1.6e+12", "log10_rate_constant_per_s": {"rev-vdW-DF2": [4.5, 5.9, 6.8], "r²SCAN+rVV10": [1.0, 3.0, 4.4], "optB88-vdW": [4.7, 6.0, 7.0], "RPBE": [-1.9, 0.5, 2.3], "range": [6.6, 5.5, 4.7], "range_without_RPBE": [3.7, 3.0, 2.6]}}, "backward": {"rev-vdW-DF2_zero_point_change_to_the_top_eV": -0.04, "rev-vdW-DF2_prefactor_over_the_top_at_300_°C_per_s": "8.3e+12", "log10_rate_constant_per_s": {"rev-vdW-DF2": [9.5, 10.2, 10.6], "r²SCAN+rVV10": [8.1, 9.0, 9.6], "optB88-vdW": [9.8, 10.4, 10.8], "RPBE": [7.9, 8.8, 9.5], "range": [1.9, 1.6, 1.3], "range_without_RPBE": [1.7, 1.4, 1.2]}}}, "in_rev-vdW-DF2": {"apart": {"SiOC(CH3)(CHC(CH3)(O))*": "O to 1 Ru; Si to 2 Ru and 1 Si", "acac*": "O to 1 Ru; C to 1 Ru (×2); O to 1 Si", "Si*": "Si to 2 Ru and 2 Si"}, "along_the_path": {"before": {"eV_against_the_top_on_the_structures_mesh": -0.69, "parting_O14–Si15_Å": 1.65, "bonded": "C to 1 Ru; O to 1 Si; Si to 2 Ru and 1 Si"}, "top": {"eV_against_the_top_on_the_structures_mesh": 0.0, "parting_O14–Si15_Å": 2.32, "bonded": "C to 1 Ru (×2); O to 1 Si (×2); Si to 2 Ru and 2 Si"}, "after": {"eV_against_the_top_on_the_structures_mesh": -0.04, "parting_O14–Si15_Å": 2.79, "bonded": "C to 1 Ru (×2); O to 1 Si (×2); Si to 2 Ru and 1 Si"}}, "at_the_top": {"bonds_to_the_slab_Å": {"C5–Ru(s)": [2.26], "O6–Si(s)": [1.73], "C7–Ru(s)": [2.27], "O14–Si(s)": [2.11], "Si15–Ru(s)": [2.36, 2.37], "Si15–Si(s)": [2.79, 2.83]}, "own_bonds_Å": {"C1–C5": 1.51, "C5–O6": 1.39, "C5–C7": 1.45, "C7–C9": 1.44, "C9–C10": 1.49, "C9–O14": 1.28}, "bader_charge_e": -0.59, "bader_charges_e": {"C1": 0.02, "C5": 0.45, "O6": -1.3, "C7": -0.11, "C9": 0.77, "C10": 0.01, "O14": -1.25, "Si15": 0.61}, "work_function_eV": {"clean": 5.14, "with_it": 4.07}, "d_band_centre_of_the_bonded_atoms_when_clean_eV": -1.33, "largest_move_of_a_slab_atom_Å": 0.54, "wavenumbers_cm-1": "41i 32 63 75 124 130 138 177 216 218 253 294 297 357 388 391 462 543 604 626 804 888 913 969 983 993 1000 1104 1201 1220 1332 1347 1358 1393 1410 1411 1422 1433 2860 2925 2934 2982 3015 3049 3057", "structure_Å": "C1 0.00 0.00 2.80; H2 0.43 0.89 2.30; H3 -0.21 0.29 3.84; H4 0.74 -0.81 2.78; C5 -1.31 -0.40 2.16; O6 -2.24 0.64 2.20; C7 -1.74 -1.77 2.32; H8 -0.98 -2.44 2.72; C9 -3.09 -2.11 2.70; C10 -3.36 -3.13 3.76; H11 -3.94 -3.95 3.31; H12 -2.45 -3.52 4.21; H13 -4.00 -2.68 4.53; O14 -4.10 -1.55 2.15; Si15 -5.83 -0.05 1.78; Ru(s) -1.41 -1.34 0.11; Si(s) -2.42 1.08 0.54; Si(s) -3.98 -1.33 0.06; Si(s) -7.51 1.14 -0.10; Ru(s) -6.62 -1.29 -0.07; Ru(s) -4.84 1.06 -0.07"}}, "run_times": ["a search for a fragment's poses with the learned potential PET-MAD (79 atoms): 415 s on 16 vCPUs (AMD EPYC).", "a search for a step's saddles with the learned potential PET-MAD (79 atoms): 1,341 s on 16 vCPUs (AMD EPYC).", "rev-vdW-DF2 search for a saddle and its ends in our DFT code, with the learned potential PET-MAD choosing the steps, 2 runs (79 atoms): 784 to 975 s each on 16 vCPUs (Intel Xeon).", "rev-vdW-DF2 relaxation of a slab in our DFT code (64 atoms): 22 s on 16 vCPUs (AMD EPYC).", "rev-vdW-DF2 single point on a slab in our DFT code, with a search for lower electronic states, 3 runs (64 to 79 atoms): 13 to 168 s each on 16 vCPUs (AMD EPYC).", "r²SCAN+rVV10 single point on a slab in our DFT code, with a search for lower electronic states, 2 runs (64 to 79 atoms): 79 to 153 s each on 16 vCPUs (AMD EPYC).", "optB88-vdW single point on a slab in our DFT code, with a search for lower electronic states, 2 runs (64 to 79 atoms): 22 to 66 s each on 16 vCPUs (AMD EPYC, Intel Xeon).", "RPBE single point on a slab in our DFT code, with a search for lower electronic states, 2 runs (64 to 79 atoms): 19 to 39 s each on 16 vCPUs (AMD EPYC, Intel Xeon).", "searches for saddles and their ends with a learned potential, and not DFT (79 atoms): 32 s on one shared H100.", "rev-vdW-DF2 force constants of an adsorbate by finite differences in our DFT code, 3 runs (79 atoms): 311 to 813 s each on 16 vCPUs (AMD EPYC, Intel Xeon)."]}